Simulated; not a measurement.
{"formula": "AgCdInS3", "space_group": "Cm", "property": "point defect", "of": {"defect": "Cd on Ag's site"}, "method": {"name": "HSE06 supercell at one k-point, with the atoms held where r²SCAN+rVV10 left them after a search in PBEsol, and corrected for its size", "program": "VASP 6.6.1, with our DFT code for the band gap and the permittivities, and pydefect 0.10.1 for the correction"}, "notes": ["Charges from +1 to −1 were calculated, in a supercell of 48 atoms whose images lie 10.0 Å apart. There, at one mean-value k-point, away from Γ, VASP relaxed ten defect structures with PBEsol, and then, with r²SCAN+rVV10, the best at each charge that the defect held. A relaxation stops, often at its first step in the second functional, once it is predicted to gain under 4 meV more in the first or 8 meV in the second, and that gain is counted. One that runs out of steps may have up to 50 meV left. The size correction (after Kumagai and Oba) uses a static permittivity of 9.2 to 10.3 by axis.", "Only the nearest neighbours are listed, so longer bonds may be left out.", "A shallow level's depth isn't the hybrid's own, since the model takes its mass and permittivity from the study in r²SCAN.", "The remaining notes are on the crystal's structure and ground state.", "r²SCAN+rVV10 puts Cu's and Ag's filled d levels too high, so such a compound's gap is typically 0.6 to 1.1 eV too narrow, and can close."], "caution": "Some of these results are doubtful; see the notes after them.", "structure": {"cell": {"a": 13.647, "b": 4.076, "c": 5.87, "beta": 115.59}, "sites": [["Ag", "2a", 0, 0, 0], ["Cd", "2a", 0.3358, 0, 0.3373], ["In", "2a", 0.6627, 0, 0.6511], ["S", "2a", 0.167, 0, 0.9073], ["S", "2a", 0.5004, 0, 0.2547], ["S", "2a", 0.829, 0, 0.5848]], "relaxed_in": "r²SCAN+rVV10", "starting_structure": "a calculated one, made by putting other elements into a structure from the Materials Project or the Crystallography Open Database and relaxing it with the learned potential PET-OMat"}, "values": {"host_band_gap_eV": 1.25, "stable_charges": [1, 0], "transition_levels": [{"charges": "+1/0", "above_valence_band_eV": 1.23, "below_conduction_band_eV": 0.02, "kind": "shallow donor"}]}, "ground_state": {"method": "r²SCAN+rVV10", "program": "our DFT code", "energy_above_hull_meV_per_atom": 20, "magnetic_order": "none"}, "notes_on_the_results": {"notes": ["VASP then ran HSE06 on two of the defect's structures and on the perfect cell, with the atoms held. Those are the states that were stable in r²SCAN or might become so, and the hybrid hasn't tested any other charge. The valence-band top is the perfect cell's highest level, moved by r²SCAN's step from its k-point to the true top, and the gap of 1.3 eV is HSE06's by our DFT code.", "As the Fermi level rises through the gap, the defect's charge goes from +1 to 0. (+1/0) is shallow: no deeper state of its electron was found, and a hydrogen-like model with a calculated band mass of 0.15 free-electron masses binds it by roughly 0.022 eV. No negative state was found to be stable in the gap.", "Counting from the valence-band top, the study from r²SCAN+rVV10's energies, in the same gap, has (+1/0) shallow, about 0.022 eV from the conduction-band bottom by a hydrogen-like model.", "At a charge of +1, it has 4 S at 2.52 to 2.58 Å, where Ag had 4 S at 2.53 to 2.56 Å.", "In HSE06 some of the charge is in a band at a charge of 0, so that state is left out.", "At a charge of −1 the extra electrons spread widely from each of the search's usual starting structures that settled in PBEsol, whose conduction band lies too low. So four distorted starting structures were relaxed again at a k-point where that band lies 0.31 eV higher. None gave a settled structure with those electrons localised in the gap. A DX centre isn't ruled out.", "These further numbers aren't settled. A state at a charge of 0 isn't counted, since some of the charge is in a band. If it is counted, then by HSE06's own states, at +1 and 0, (+1/0) lies 0.80 eV inside the conduction band. The energy of so spread an electron depends on the cell. At its one k-point, the perfect crystal's lowest empty level lies 1.13 eV above the conduction-band bottom, and the electron gains up to 0.11 eV by exchange with itself."], "on_the_method": {"known_error": "This sort of defect wasn't checked systematically, but donors' levels deeper than 0.1 eV were 0.3 eV from measured ones on average, and anion vacancies' 0.5 eV."}}, "run_times": {"this_property": ["Our DFT code, r²SCAN single point, 2 runs (6 atoms): 6 s (64 k-points) and 18 s (243 k-points) on 4 vCPUs (Intel Xeon).", "Our DFT code, r²SCAN single point with band energies, 2 runs (6 atoms, 144 k-points): 10 s (bands at 10 k-points) and 29 s (bands at 283 k-points) on 4 vCPUs (Intel Xeon).", "Our DFT code, HSE06 single point with band energies (6 atoms, 135 k-points, bands at 1 k-point): 2.4 min on 16 vCPUs (Intel Xeon).", "Our DFT code, r²SCAN single point with band energies (6 atoms, 135 k-points, bands at 4 k-points): 5 s on 4 vCPUs (Intel Xeon 6975P-C).", "Our DFT code, r²SCAN DFPT Γ-point phonons, permittivity and Born charges with their ground state (6 atoms, 243 k-points, further k-points of its own for the field's response): 7 s on one H100 GPU.", "pydefect, finite-size charge corrections, 12 runs: 2 to 3 s each on 4 vCPUs, summing to 31 s.", "Its runs, timed or not, include those on the perfect crystal, and the semilocal search for the defect's structures."]}}